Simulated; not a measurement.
{"material": "amorphous Si₇₃H₂₇ at 2.090 g/cm³", "nominal_atomic_percent": {"H": 27.0, "Si": 73.0}, "how_its_cells_were_made": "Learned potentials (NEPs) cooled 6 melts of about 126 atoms (starting temperature 2000 to 2200 K) at 4.4 to 75 K/ps, at the stated density. Of several coolings of each, the amorphous one of lowest energy was annealed by the learned potential PET-MAD. The amorphous ones were 6 from NEP89. VASP, in r²SCAN+rVV10 without spin, then relaxed each glass's atoms at 0 K. Springs hindered gas molecules from forming while it was hot. The density is an input. So fast a quench leaves far more dangling bonds than a real film has, and the composition may really crystallise or unmix.", "cell": "Number 5 of 6. One cell's values scatter about the glass's.", "atoms_in_the_cell": {"H": 34, "Si": 92}, "structure": {"method": "A learned potential's quench, last relaxed in r²SCAN+rVV10 by our DFT code.", "cubic_cell_side_angstrom": 12.765, "positions_angstrom": {"H": [[8.3, 2.18, 4.95], [3.88, 9.8, 7.54], [0.99, 10.46, 3.86], [3.54, 8.52, 4.03], [0.2, 9.59, 12.14], [11.38, 10.83, 8.68], [11.91, 11.45, 2.72], [2.05, 10.79, 0.36], [2.55, 9.62, 6.03], [12.03, 10.5, 5.86], [0.54, 9.77, 9.2], [12.47, 11.04, 10.81], [9.85, 2.41, 9.01], [0.07, 3.23, 9.96], [4.01, 12.53, 10.33], [9.05, 10.23, 8.57], [0.78, 8.15, 5.44], [1.88, 10.86, 8.15], [1.13, 3.64, 11.83], [12.5, 12.35, 4.77], [7.35, 11.61, 1.14], [11.75, 0.42, 0.07], [0.89, 0.34, 1.01], [4.63, 10.37, 3.97], [2.31, 8.78, 2.43], [2.42, 10.72, 10.74], [12.32, 0.39, 7.1], [3.82, 9.02, 9.76], [0.31, 5.21, 8.47], [0.59, 1.18, 11.17], [8.55, 0.63, 8.69], [10.42, 0.98, 7.23], [12.42, 1.85, 5.14], [9.77, 12.21, 4.83]], "Si": [[12.36, 6.07, 11.2], [8.41, 5.05, 4.73], [5.7, 8.85, 1.69], [8.25, 7.24, 5.5], [2.98, 3.48, 8.99], [10.48, 5.4, 10.01], [3.1, 10.78, 12.06], [7.82, 6.81, 7.8], [2.84, 12.45, 5.51], [1.55, 7.0, 10.25], [11.6, 2.99, 0.61], [1.64, 0.44, 2.3], [2.51, 3.54, 11.3], [9.71, 7.38, 9.05], [7.54, 10.11, 1.12], [2.64, 7.35, 12.35], [1.63, 2.91, 7.09], [5.18, 6.06, 10.36], [3.26, 5.82, 9.02], [2.27, 2.55, 3.08], [3.95, 0.03, 2.12], [3.79, 5.36, 12.15], [9.12, 10.77, 7.17], [9.68, 5.07, 2.79], [6.88, 4.47, 10.49], [6.07, 11.17, 8.61], [6.41, 4.18, 3.97], [6.28, 8.48, 5.64], [10.6, 2.86, 2.68], [2.38, 12.2, 7.77], [12.43, 9.04, 0.65], [9.94, 8.83, 10.86], [6.74, 12.32, 4.89], [4.33, 12.72, 8.88], [9.09, 0.34, 7.33], [5.53, 7.32, 7.53], [4.76, 9.23, 8.61], [7.52, 1.43, 5.99], [10.47, 12.47, 0.38], [7.83, 9.55, 11.58], [6.36, 3.28, 1.82], [1.16, 4.41, 3.87], [11.7, 6.06, 6.06], [10.92, 7.51, 12.55], [11.94, 3.14, 4.58], [9.64, 12.28, 10.89], [10.31, 4.19, 6.01], [4.96, 8.17, 3.77], [6.15, 7.93, 11.39], [4.9, 2.18, 8.91], [0.62, 0.99, 7.95], [4.78, 3.43, 5.46], [11.16, 10.67, 1.69], [4.62, 11.85, 4.11], [11.31, 6.56, 3.76], [5.33, 5.25, 1.13], [8.76, 12.02, 3.72], [12.29, 5.11, 0.49], [9.53, 2.89, 12.23], [7.8, 1.77, 0.69], [6.93, 10.61, 6.45], [1.8, 8.43, 6.5], [5.82, 2.43, 11.0], [10.3, 1.67, 10.43], [9.09, 6.32, 0.82], [4.85, 5.88, 3.36], [0.83, 5.13, 7.05], [9.22, 9.94, 2.73], [4.37, 12.6, 12.63], [8.85, 4.99, 11.65], [3.9, 2.1, 12.36], [2.92, 6.44, 6.81], [4.26, 2.32, 1.9], [7.65, 4.49, 8.28], [9.96, 8.41, 4.34], [11.17, 10.73, 10.16], [1.01, 11.93, 4.13], [1.49, 7.92, 1.54], [0.41, 6.09, 2.42], [6.81, 7.01, 0.71], [3.24, 5.15, 4.91], [6.22, 2.98, 7.2], [6.55, 0.42, 11.95], [7.46, 11.58, 10.53], [12.6, 1.76, 10.02], [0.69, 8.44, 8.57], [11.4, 7.86, 7.55], [4.36, 8.9, 12.52], [10.86, 9.62, 6.12], [9.35, 0.89, 2.15], [2.96, 2.0, 5.3], [9.89, 3.9, 8.3]]}}, "density": {"method": "It's an input.", "g_per_cm3": 2.09}, "pressure": {"method": "The static pressure at that density, in r²SCAN+rVV10 by our DFT code.", "known_error": "It was within 1.5 GPa of VASP's in 19 films. It depends on the quench, and isn't a prediction of a deposited film's stress.", "gpa": 2.2}, "thermal_conductivity": {"method": "Calculated by the harmonic theory of Allen and Feldman, in r²SCAN+rVV10 without spin, by our plane-wave PAW DFT code. That relaxed the cell's atoms again at its volume, to 0.003 eV/Å, and found its force constants by perturbation theory, at 500 eV and the k-point (¼, ¼, ¼). They were interpolated to 4×4×4 wavevectors, with the long-ranged forces of the Born charges. A mode's diffusivity sums its couplings to the others by the heat flux, and we gave that sum's delta function a Gaussian's standard deviation of 1.1 meV, which is four spacings of the lower half of the modes. The modes have Bose–Einstein statistics, and the structure is frozen at every temperature. Anharmonicity, the long free paths of sound waves, any electrons' heat and a film's interfaces are left out.", "known_error": "It failed its check, and can read far too low. For 17 films of silicon nitride, silicon and carbon at room temperature, it gave a median 0.7 of the measured value, and 0.4 to 1.0 for eight in ten. It told them apart no better than one constant does. Hydrogenated silicon came out at a third of the measured value, and a bulk diamond-like carbon at under a tenth. Three carbon films read 0.8 to 1.5 at room temperature, and 0.4 to 0.9 at 100 K.", "at_300_k_w_per_m_k": 0.559, "along_x_y_and_z_at_300_k_w_per_m_k": [0.518, 0.516, 0.643], "by_temperature_w_per_m_k": {"100 K": 0.347, "150 K": 0.443, "200 K": 0.5, "250 K": 0.536, "300 K": 0.559, "400 K": 0.585, "500 K": 0.599, "600 K": 0.607}}, "dielectric_response": {"method": "Perturbation theory in r²SCAN+rVV10 by our DFT code, on a shifted 2×2×2 mesh, with the ions' part from the harmonic modes at Γ. One soft mode can dominate that part in a cell.", "known_error": "These weren't checked against measurements, and defect levels in a quenched cell's gap can inflate them. In 16 cells the electronic constant was a median 7% above that of a method in VASP, and the static one 11%.", "electronic_dielectric_constant": 13.0, "static_dielectric_constant": 15.3, "mean_born_charges_e": {"H": -0.63, "Si": 0.23}}, "run_times": ["r²SCAN+rVV10 relaxation, perturbation theory with a field and Allen–Feldman sums in our DFT code (126 atoms): 2,177 s on 16 vCPUs (AMD EPYC)."]}